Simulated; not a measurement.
{"film": "amorphous Al₂SiO₅", "guest": "Zn", "method": "Plane-wave PAW DFT in our DFT code, at Γ, in fixed periodic cells with one added atom of the guest. Many starts were proposed by a learned potential, and r²SCAN found every structure here, with a cutoff of 330 eV, coarse grids and a held total spin. Energies are single points at those structures, with a free spin and the program's search for lower electronic states, in r²SCAN, r²SCAN+rVV10 and PBEsol at 570 eV, and in HSE06 and DD-PBE0 at 510 eV. (The cutoffs are smooth, and the program's warnings quote their upper ends, 10% higher.) Another method may prefer another site, spin or path than r²SCAN's. DD-PBE0 is PBE0 with 1/ε∞ of exact exchange, here 0.39. A full shell with a wide gap was tested for a magnetic state only in r²SCAN. There is no spin–orbit coupling, and no thermal or zero-point term. A cell's highest filled and lowest empty Kohn–Sham levels are given where they lie at the guest, shifted for its images, which can put them outside the gap.", "cells": "The film is modelled by 6 periodic cells, with no surface, which were chosen from 8 for a low energy, a wide gap and few dangling bonds. First the learned potential PET-MAD-S 1.6 quenched them from the melt at a median rate of about 70 K/ps, with springs to keep hot anions from pairing. r²SCAN, in an earlier build of our DFT code, then aged each by keeping whichever of over 100 local disturbances lowered it, and r²SCAN+rVV10 relaxed it to zero stress. This record uses 2 of them.", "check_against_measurements": "We found no measured energy of solution or charge level to check these against. Ten ions' bonds in silica, two silicate glasses and As₂Se₃ were a mean of 3.7% from those in X-ray absorption, and mostly too long, which missed our mark of 3%. The measured ions have compensating charges nearby, which these lack, and six are in a glass of another composition.", "known_errors": "Cells scatter by a median 0.14 eV, and in 10 trials another seed's first search moved the stablest energy by a mean of 0.15 eV (each about 6% of a typical one), and at worst by 0.65 eV. In cells four times as large, 9 energies at charge +1 moved by a mean of 0.02 eV (about 1%), 16 at +2 by 0.10 eV (2%), and 10 at higher charges by 0.25 eV (5%), and at worst by 0.53 eV. About a tenth of charged sites have a potential that is centred away from the guest, and can be further off. VASP's r²SCAN, at the same structures, differed from 21 energies of solution by a mean of 0.04 eV (1.5%). A search twice as hard found a site over 0.1 eV lower for 16 of 81 charges, and ended that much higher for 3. Real films have rarer and deeper sites, and other defects, than a few small cells do, and their density may differ.", "film_alone": {"atoms_in_a_cell": {"Al": 28, "O": 70, "Si": 14}, "density_g_per_cm3": 2.85, "r²SCAN_permittivity_at_Γ_as_a_median_of_three_cells": {"static": 6.53, "optical": 2.55}, "gap_at_Γ_eV": {"r²SCAN": 4.64, "r²SCAN+rVV10": 4.55, "PBEsol": 3.92, "HSE06": 5.75, "DD-PBE0": 7.94}}, "definitions": "An energy of solution is that of moving one atom from its own crystal (hcp Zn, relaxed in each semilocal method on a dense mesh), or from the vacuum, to the lowest site found in a cell. Any electrons go to or from the middle of that method's gap. A real contact sets another Fermi level, and each eV higher adds the charge × 1 eV, so a negative energy needn't mean that the metal dissolves. A charge is the whole cell's, and needn't be the guest's oxidation state. Its images are corrected by Kumagai and Oba's scheme. Charges from 0 to +2 were tried. A learned potential relaxed over 100 starts in a cell, in its voids and its bonds, and at each charge r²SCAN relaxed the lowest few and some others. In cell 1 r²SCAN also started from low sites found there for Ga, Mn and Co. In cell 2 r²SCAN also started from low sites found there for Cu, Ni and Ir. The guest replaces no atom, so a slow reaction with the film could end lower. A charge has values only if r²SCAN leaves no loose electron, hole or spin in the film in at least half of the cells, though the film's own bonds may take up or give a pair of electrons. A level under 0 or over the gap lies in a band. Two of the film's atoms count as bonded up to 0.33 Å over their covalent radii's sum, unless both are Si, Ge, B or P and they share two or more N, O or C neighbours. A bond is listed as broken or made only if their distance also changes by over 0.5 Å, and a metal's contacts with metals, Si or Ge aren't listed.", "stablest_charge_at_mid-gap": {"r²SCAN": "+2", "r²SCAN+rVV10": "+2", "PBEsol": "+2", "HSE06": "+2", "DD-PBE0": "+2"}, "its_mean_energy_of_solution_eV": {"from_its_crystal": {"r²SCAN": 0.35, "r²SCAN+rVV10": 0.17, "PBEsol": 0.29}, "from_the_free_atom": {"r²SCAN": -1.12, "r²SCAN+rVV10": -1.52, "PBEsol": -1.29, "HSE06": -1.34, "DD-PBE0": -1.96}}, "mean_charge_levels_over_the_valence_edge_eV": {"r²SCAN": {"+2/0": 2.97}, "r²SCAN+rVV10": {"+2/0": 2.96}, "PBEsol": {"+2/0": 2.54}, "HSE06": {"+2/0": 3.84}, "DD-PBE0": {"+2/0": 5.23}}, "methods_agree_on": {"the_stablest_charge": true, "the_sign_from_its_crystal": true, "the_sign_from_the_free_atom": true}, "by_charge": {"0": {"mean_from_its_crystal_eV": {"r²SCAN": 1.66, "r²SCAN+rVV10": 1.53, "PBEsol": 1.45}, "mean_from_the_free_atom_eV": {"r²SCAN": 0.18, "r²SCAN+rVV10": -0.15, "PBEsol": -0.13, "HSE06": 0.59, "DD-PBE0": 0.57}, "r²SCAN_lowest_sites": {"cell 1": {"from_its_crystal_eV": 1.81, "film's_bonds_changed": {"broken": {"Al–O": 2}, "made": {"Al–O": 2, "Si–O": 1}}, "neighbours_Å": "O 1.99, Al 2.46", "guest's_Bader_charge_e": 0.13, "cell's_moment_μB": 0, "highest_filled_level": {"over_the_film's_valence_edge_eV": 0.68, "share_on_the_guest": 0.45}, "atoms_within_3.6_Å_of_the_guest_xyz": "O -1.04 -1.67 -0.32; Al 1.99 1.11 -0.92; O 0.65 0.85 2.68; Si -1.83 -1.42 -1.77; Al 0.12 -2.99 -0.16; O 1.38 -2.46 -1.15; O -0.94 -0.68 -2.87; O 0.99 2.05 -2.14; O 2.79 0.91 1.12; Si 1.74 1.80 2.03; O -1.81 2.51 0.94; O 0.90 2.93 1.20; O 2.78 -0.21 -1.87; O -3.11 -0.57 -1.38; O -1.22 -0.80 3.21"}, "cell 2": {"from_its_crystal_eV": 1.5, "film's_bonds_changed": "none", "neighbours_Å": "O 2.12, Al 2.74", "guest's_Bader_charge_e": 0.13, "cell's_moment_μB": 0, "highest_filled_level": {"over_the_film's_valence_edge_eV": 1.83, "share_on_the_guest": 0.46}, "atoms_within_3.6_Å_of_the_guest_xyz": "O -1.46 -1.47 0.44; O 0.87 -1.99 -1.53; Al -2.59 -0.17 0.81; Al -0.10 2.72 -0.31; O 0.25 0.17 -2.78; O 1.43 0.96 2.39; Si 1.45 -0.91 -2.58; O 1.61 2.68 -0.04; Al -0.10 1.72 2.63; O -0.75 2.45 -1.91; Si -1.05 1.16 -2.81; O 2.69 -0.31 -1.77; O -2.72 1.55 0.91; O 2.61 -1.28 1.61; O 0.52 -3.21 0.77; O -2.37 0.39 -2.33; O -0.63 2.97 1.44; Al 1.26 -2.43 2.11; Si 0.68 -3.41 -0.83"}}}, "+1": {"mean_from_its_crystal_eV": {"r²SCAN+rVV10": 1.03, "PBEsol": 1.14}, "mean_from_the_free_atom_eV": {"r²SCAN+rVV10": -0.65, "PBEsol": -0.44, "HSE06": -0.16, "DD-PBE0": -0.52}, "r²SCAN_lowest_sites": {"cell 1": {"from_its_crystal_eV": 1.02, "charge_correction_in_that_eV": 0.18, "film's_bonds_changed": {"broken": {"Al–O": 2}, "made": {"Al–O": 2, "Si–O": 1}}, "neighbours_Å": "O 2.06, O 2.07, O 2.36", "guest's_Bader_charge_e": 0.8, "cell's_moment_μB": 1.0, "guest's_Hirshfeld_moment_μB": 0.5, "highest_filled_level": {"over_the_film's_valence_edge_eV": 2.39, "share_on_the_guest": 0.52}, "atoms_within_3.6_Å_of_the_guest_xyz": "O -0.38 1.68 1.13; O 1.79 -0.41 0.95; O 0.20 1.88 -1.41; O 0.75 -2.46 -0.74; Al 0.51 2.84 0.07; O 0.27 -2.06 2.05; Al 1.88 -2.36 0.79; Si -0.51 1.37 -2.77; O -2.29 -1.00 2.01; O -1.86 0.42 -2.65; Si -0.37 1.67 2.79; Si -1.33 -2.34 1.91; O -3.30 -0.10 -0.35; O 2.28 2.38 0.41; Al 2.98 0.91 1.23; O 0.41 0.07 -3.34; Al -0.99 -3.07 -0.99; Al 1.54 -0.76 2.92; O 0.35 0.43 3.39; O -1.95 -2.04 -2.11; O -1.69 -3.10 0.56"}, "cell 2": {"charge_correction_in_that_eV": 0.24, "film's_bonds_changed": {"broken": {"Al–O": 3, "Si–O": 1}, "made": {"Al–O": 2, "Si–O": 1}}, "neighbours_Å": "O 1.97, O 2.04, Al 2.73", "guest's_Bader_charge_e": 0.81, "cell's_moment_μB": 1.0, "guest's_Hirshfeld_moment_μB": 0.51, "highest_filled_level": {"over_the_film's_valence_edge_eV": 2.23, "share_on_the_guest": 0.52}, "atoms_within_3.6_Å_of_the_guest_xyz": "O -1.28 1.49 -0.12; O 0.80 -0.32 -1.84; O 0.64 -2.49 0.10; O 2.64 -0.18 0.05; Al 2.02 -1.68 0.74; O -1.30 -1.79 -1.74; Si -1.60 1.98 1.44; O -1.66 0.69 2.36; Si -0.01 -1.50 -2.63; Al -1.51 2.55 -1.51; O 1.90 -1.29 2.46; Al 2.43 0.15 -2.32; O 1.44 3.21 0.09; O -0.43 2.85 2.06; O -2.62 -2.38 0.53"}}}, "+2": {"mean_from_its_crystal_eV": {"r²SCAN": 0.35, "r²SCAN+rVV10": 0.17}, "mean_from_the_free_atom_eV": {"r²SCAN": -1.12, "r²SCAN+rVV10": -1.52, "PBEsol": -1.29, "HSE06": -1.34, "DD-PBE0": -1.96}, "r²SCAN_lowest_sites": {"cell 1": {"from_its_crystal_eV": 0.07, "charge_correction_in_that_eV": 0.61, "film's_bonds_changed": {"broken": {"Al–O": 4, "Si–O": 1}, "made": {"Al–O": 4, "Si–O": 1}}, "neighbours_Å": "O 1.94, O 1.99, O 2.02, O 2.32", "guest's_Bader_charge_e": 1.36, "cell's_moment_μB": 0, "atoms_within_3.6_Å_of_the_guest_xyz": "O 0.45 -0.70 1.75; O 0.71 -1.06 -1.52; O -1.17 1.53 -0.63; O 0.71 1.88 1.15; O -0.77 -2.60 0.19; Al 1.56 0.69 2.26; Al -1.08 2.59 0.90; Al 0.21 -2.75 -1.25; O -1.55 -0.12 -2.67; Si -2.19 1.22 -1.88; Al 0.24 -2.58 1.80; Al 0.09 -0.60 -3.12; O -2.08 1.57 1.94; O 3.07 0.11 1.25; O 2.33 -2.46 0.76"}, "cell 2": {"from_its_crystal_eV": 0.63, "charge_correction_in_that_eV": 0.99, "film's_bonds_changed": {"broken": {"Al–O": 4, "Si–O": 1}, "made": {"Al–O": 2, "Si–O": 1}}, "neighbours_Å": "O 1.98, O 2.09, O 2.10, O 2.12, O 2.26", "guest's_Bader_charge_e": 1.43, "cell's_moment_μB": 0}}}}, "run_times": ["the guest's starting places, by geometry alone, 2 runs: 12 to 29 s each on 4 vCPUs (Intel Xeon).", "relaxations with a learned potential, and not DFT, 12 runs (113 atoms): 7 to 20 s each on one shared H100.", "relaxations at each charge, in r²SCAN at the searches' cutoff, in our DFT code, 2 runs (113 atoms): 786 to 825 s each on 8 vCPUs (AMD EPYC).", "relaxations at each charge, in r²SCAN at the searches' cutoff, in our DFT code, 6 runs (113 atoms): 64 to 504 s each on 4 vCPUs (AMD EPYC 9755).", "relaxations of the film with the guest taken out, in r²SCAN at the searches' cutoff, in our DFT code, 4 runs (112 atoms): 82 to 474 s each on 4 vCPUs (AMD EPYC 9755).", "single points in r²SCAN, then r²SCAN+rVV10, then PBEsol, with the search for lower states, in our DFT code, 8 runs (112 to 113 atoms): 40 to 163 s each on 8 vCPUs (AMD EPYC, AMD EPYC 9755).", "single points in HSE06, then DD-PBE0, with the search for lower states, in our DFT code, 2 runs (112 atoms): 13 to 15 s each on one H200.", "single points in r²SCAN, with the search for lower states, in our DFT code, 2 runs (112 atoms): 54 to 97 s each on 8 vCPUs (AMD EPYC 9755).", "single points in HSE06, then DD-PBE0, with the search for lower states, in our DFT code, 6 runs (113 atoms): 17 to 23 s each on one H100.", "the free atom in r²SCAN, in our DFT code (1 atoms): 19 s on 8 vCPUs (AMD EPYC).", "the free atom in r²SCAN+rVV10, in our DFT code (1 atoms): 18 s on 8 vCPUs (AMD EPYC).", "the free atom in PBEsol, in our DFT code (1 atoms): 8 s on 8 vCPUs (AMD EPYC).", "the free atom in HSE06, in our DFT code (1 atoms): 29 s on 8 vCPUs (AMD EPYC).", "the free atom in DD-PBE0, in our DFT code (1 atoms): 60 s on 8 vCPUs (Intel Xeon).", "the guest's own crystal, relaxed in r²SCAN, in our DFT code (2 atoms): 11 s on 8 vCPUs (AMD EPYC).", "the guest's own crystal, relaxed in r²SCAN+rVV10, in our DFT code (2 atoms): 12 s on 8 vCPUs (AMD EPYC).", "the guest's own crystal, relaxed in PBEsol, in our DFT code (2 atoms): 8 s on 8 vCPUs (AMD EPYC)."]}